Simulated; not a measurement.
{"formula": "RbMoF4", "space_group": "P2_1/c", "property": "effective masses", "method": {"name": "r²SCAN+U without spin–orbit coupling or phonons, as the bare bands' conductivity masses, averaged over each edge's carriers at 300 K", "program": "The DFT code and BoltzTraP2 26.3.1"}, "notes": ["A carrier's mass is the harmonic mean over directions.", "The distance to the next band is the least at one k-point, among the states within 0.1 eV of the edge.", "The moments are held in their order, which a real crystal may have lost at 300 K. Another order, even of nearly the same energy, can halve or double a heavy mass.", "Values are capped at 50 mₑ. A heavier mass is only rough, and the interpolation's noise can make it far too light.", "These masses can depend strongly on the U, and with the same U two codes differed by a quarter in one of our tests. Real carriers in such a crystal may hop as small polarons, which are left out.", "Coordinates of k are in the reciprocal axes of the conventional cell.", "The remaining notes are on the crystal's structure and ground state.", "The gap in r²SCAN+U may be too narrow, but a U on Mo or W can also open a gap in a crystal that is really a metal.", "r²SCAN+U can choose the wrong magnetic order, or give one to a crystal that really has none."], "caution": "Some of these results are doubtful; see the notes after them.", "structure": {"cell": {"a": 6.652, "b": 5.683, "c": 5.264, "beta": 87.56}, "sites": [["Rb", "2a", 0, 0, 0], ["Mo", "2d", 0.5, 0, 0.5], ["F", "4e", 0.2035, 0.077, 0.4802], ["F", "4e", 0.4244, 0.6779, 0.3368]], "relaxed_in": "r²SCAN+U (U = 2.7 eV on Mo)", "starting_structure": "a calculated one from the Alexandria database"}, "values": {"electron_mass_mₑ": 1.4, "electron_masses_by_direction_mₑ": {"along b": 0.87, "along c": 1.1, "normal to the bc plane": "over 50"}, "electron_density_of_states_mass_mₑ": 2.7, "effective_density_of_conduction_states_at_300_K_per_cm3": 1.1e+20, "conduction_bottom_at": "Γ", "distance_to_the_next_conduction_band_of_its_spin_eV": 0.62, "hole_mass_mₑ": 34, "hole_masses_by_direction_mₑ": {"normal to the bc plane": 24, "along b": 28, "along c": "over 50"}, "hole_density_of_states_mass_mₑ": 18, "effective_density_of_valence_states_at_300_K_per_cm3": 2e+21, "valence_top_at": "zone-boundary point k = (0.5, 0, 0.5)", "distance_to_the_next_valence_band_of_its_spin_eV": 0.03}, "ground_state": {"method": "r²SCAN+U", "program": "dft", "energy_above_hull_meV_per_atom": 1, "magnetic_order": "antiferromagnetic"}, "notes_on_the_results": {"notes": ["Electrons, whose edge lies at Γ: 0.87 mₑ along b, 1.10 along c and 130 normal to the bc plane, with a harmonic mean of 1.45. Their density-of-states mass, with all bands and valleys, is 2.74 mₑ. At the edge's own wavevector, the next band of its spin lies 0.62 eV higher. Among the states within 0.1 eV of the edge, that vertical distance is no smaller.", "Holes, whose edge lies at the zone-boundary point k = (0.5, 0, 0.5): 24.3 mₑ normal to the bc plane, 28.2 along b and 88 along c, with a harmonic mean of 34.1. Their density-of-states mass, with all bands and valleys, is 18.4 mₑ. At the edge's own wavevector, the next band of its spin lies 0.16 eV lower. Among the states within 0.1 eV of the edge, that vertical distance falls to about 0.03 eV."], "on_the_method": {"known_error": "We have no test on magnets or on bands as narrow as its holes', whose masses depend strongly on the functional and the U, and whose real carriers often hop as small polarons."}}, "run_times": {"this_property": ["r²SCAN+U single point with band energies, 5 runs (12 atoms, 200 k-points, spin-polarised): from 19 s (bands at 132 k-points) to 72 s (bands at 268 k-points) on 16 vCPUs (Intel Xeon), summing to 3.5 min.", "BoltzTraP2, band interpolation and Boltzmann transport (12 atoms, 6 bands, 667 irreducible k-points): 8 s on 4 vCPUs (AMD EPYC).", "Together these used 57 vCPU-minutes."]}}